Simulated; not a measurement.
{"formula": "Zn5Se4S", "space_group": "R3m", "property": "Seebeck coefficient against doping and temperature", "of": {"carriers": "electrons"}, "method": {"name": "Boltzmann equation at a constant relaxation time, on r²SCAN's bands with spin–orbit coupling", "program": "The DFT code and BoltzTraP2 26.3.1", "known_error": "In our only tests with gaps over 1 eV in r²SCAN, on three oxides and TiCoSb, whose gaps reach 2.2 eV, it fell short of all 14 measured coefficients, typically by a third. Our checks add no k-points between the lines that a note describes, so a value can occasionally be off by several times what they show, above all where many bands cross near an edge, as in a supercell."}, "notes": ["Each mass is that of one parabolic band with as many electrons and the same conductivity or Seebeck coefficient.", "The values without an axis are for grains of all orientations side by side.", "While one sign of carrier conducts, the coefficient depends on how the relaxation time changes with energy, and not on its length. The second set of values has scattering in proportion to the density of states, which in doped crystals missed measurements by more, nearly always falling short, and sometimes had the wrong sign.", "The highest power factor is sought among the dopings of 10¹⁷ to 10²¹ per cm³ that give the coefficient the carriers' own sign, and leave the Fermi level within 0.5 eV of the gap.", "Doping only moves the Fermi level in the static crystal's bands, which is crude at 10²¹ per cm³. Phonon drag and polarons are left out, and whether the crystal can be so doped or so heated isn't calculated.", "The remaining notes are on the crystal's structure and ground state.", "The gap in r²SCAN is typically 20 to 30% too narrow, by our tests."], "caution": "Some of these results are doubtful; see the notes after them.", "values": {"net_doping_per_cm3": [1e+18, 1e+19, 1e+20, 1e+21], "seebeck_coefficient_microvolt_per_K": {"300 K": [-248, -90, -24, null], "600 K": [-338, -157, -46, null], "900 K": [-393, -205, -68, null]}, "seebeck_coefficient_with_scattering_by_density_of_states_microvolt_per_K": {"300 K": [-201, -56, -5, null], "600 K": [-284, -108, -11, null], "900 K": [-334, -149, -21, null]}, "seebeck_coefficient_by_axis_microvolt_per_K": {"a": {"300 K": [-248, -90, -25, null], "600 K": [-338, -158, -50, null], "900 K": [-395, -207, -74, null]}, "c": {"300 K": [-248, -90, -21, null], "600 K": [-337, -156, -38, null], "900 K": [-391, -202, -54, null]}}, "conductivity_over_relaxation_time_1e18_per_ohm_m_s": {"300 K": [0.19, 1.7, 12, null], "600 K": [0.17, 1.6, 12, null], "900 K": [0.16, 1.5, 12, null]}, "conductivity_over_relaxation_time_by_axis_1e18_per_ohm_m_s": {"a": {"300 K": [0.19, 1.7, 12, null], "600 K": [0.17, 1.6, 12, null], "900 K": [0.16, 1.5, 12, null]}, "c": {"300 K": [0.19, 1.7, 12, null], "600 K": [0.17, 1.6, 11, null], "900 K": [0.16, 1.5, 11, null]}}, "undoped_seebeck_coefficient_microvolt_per_K": {"900 K": -741}, "undoped_seebeck_coefficient_with_scattering_by_density_of_states_microvolt_per_K": {"900 K": -998}, "undoped_seebeck_coefficient_by_axis_microvolt_per_K": {"a": {"900 K": -650}, "c": {"900 K": -954}}, "undoped_conductivity_over_relaxation_time_1e18_per_ohm_m_s": {"900 K": 6.3e-05}, "undoped_conductivity_over_relaxation_time_by_axis_1e18_per_ohm_m_s": {"a": {"900 K": 6.7e-05}, "c": {"900 K": 5.7e-05}}, "undoped_carriers_of_each_sign_per_cm3": {"900 K": 340000000000000.0}, "fermi_level_above_the_conduction_band_bottom_eV": {"300 K": [0.0, 0.11, 0.43, null], "600 K": [-0.07, 0.08, 0.42, null], "900 K": [-0.16, 0.05, 0.41, null]}, "conductivity_mass_in_electron_masses": {"300 K": [0.15, 0.16, 0.23, null], "600 K": [0.16, 0.17, 0.24, null], "900 K": [0.18, 0.18, 0.24, null]}, "seebeck_mass_in_electron_masses": {"300 K": [0.14, 0.15, 0.17, null], "600 K": [0.15, 0.15, 0.17, null], "900 K": [0.15, 0.16, 0.17, null]}, "highest_power_factor_over_relaxation_time_1e10_W_per_m_K2_s": {"300 K": 1.5, "600 K": 4.1, "900 K": 7.2}, "doping_at_that_power_factor_per_cm3": {"300 K": 5e+18, "600 K": 1e+19, "900 K": 3e+19}, "seebeck_coefficient_at_that_power_factor_microvolt_per_K": {"300 K": -134, "600 K": -137, "900 K": -141}, "gap_of_these_bands_eV": 1.78}, "structure": {"cell": {"a": 3.967, "c": 48.6}, "sites": [["Zn", "3a", 0, 0, 0], ["Zn", "3a", 0, 0, 0.1978], ["Zn", "3a", 0, 0, 0.3956], ["Zn", "3a", 0, 0, 0.5988], ["Zn", "3a", 0, 0, 0.7968], ["Se", "3a", 0, 0, 0.1474], ["Se", "3a", 0, 0, 0.5484], ["Se", "3a", 0, 0, 0.7464], ["Se", "3a", 0, 0, 0.9495], ["S", "3a", 0, 0, 0.3476]], "relaxed_in": "r²SCAN", "starting_structure": "a calculated one from the Materials Project"}, "ground_state": {"method": "r²SCAN", "program": "dft", "energy_above_hull_meV_per_atom": 8, "magnetic_order": "none"}, "notes_on_the_results": {"notes": ["The bands have a gap of 1.78 eV, against a gap of 1.89 eV without spin–orbit coupling.", "The sums count the calculated bands' states within 1.2 eV of the band edges, with BoltzTraP2's limit on the Fermi function's argument (fd._FD_XMAX) set to 60. For the second set, our script finds the mean squared velocity at each energy in bins of 0.005 meV, on up to eight randomly shifted k-meshes.", "BoltzTraP2 interpolated the bands from 267 k-points that symmetry leaves distinct, and misses further points near the edges by about 1 meV. The crystal's lattice planes lie up to 16.2 Å apart, so each k-point near a band edge was put on a line of 16 across the zone, at right angles to those planes. As a check, the sums were repeated with lines of half as many, and with a Fourier series that is smoother from one line to the next, each time with other random shifts. That changes the given tables of Seebeck coefficients and conductivities by 1% or less, with a coefficient's size taken as at least 86 μV/K and at most 500.", "The undoped values hang on the gap, and the coefficient above all on the assumption that electrons and holes have the same relaxation time. At 900 K they hold only for a perfect crystal, since a real one's defects can outnumber so few carriers. At 300 and 600 K so few carriers cross the gap that they aren't given.", "A null Seebeck coefficient at one doping is where the Fermi level would lie over 0.5 eV beyond the gap, which wasn't calculated."]}, "run_times": {"this_property": ["r²SCAN+SOC single point with band energies, 4 runs (10 atoms, 49 k-points): from 17 s (bands at 24 k-points) to 3.9 min (bands at 195 k-points) on 16 vCPUs, summing to 5.0 min.", "r²SCAN+SOC single point with band energies (10 atoms, 49 k-points, bands at 3 k-points): 28 s on 4 vCPUs (AMD EPYC).", "BoltzTraP2, band interpolation and Boltzmann transport, 3 runs (10 atoms, 24 bands): from 44 s to 56 s (both of those: 267 irreducible k-points) on 4 vCPUs (AMD EPYC), summing to 2.5 min.", "Together these used 91 vCPU-minutes."]}}